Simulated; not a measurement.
{"formula": "CuMgSi2O6", "space_group": "C2/c", "property": "altermagnetism and spin splitting", "method": {"name": "r²SCAN+U (U = 3 eV on Cu)", "program": "dft", "known_error": "Its classing of a given order agreed with a second analysis for all 137 antiferromagnets in our tests, so it is as sure as the calculated order and structure."}, "notes": ["The remaining notes are on the crystal's structure and ground state.", "In our tests on ten oxides and oxychlorides of divalent Cu, the gap in r²SCAN with a U missed measured ones by 0.4 eV on average, and was from 1.0 too narrow to 0.4 too wide.", "r²SCAN+U can choose the wrong magnetic order, or give one to a crystal that really has none."], "caution": "The crystal's structure or ground state is in some doubt; see the notes after the results.", "values": {"is_altermagnet": false, "largest_spin_moment_within_a_sphere_μB": 0.76}, "structure": {"cell": {"a": 9.465, "b": 9.081, "c": 4.941, "beta": 104.17}, "sites": [["Cu", "4e", 0, 0.099, 0.25], ["Mg", "4e", 0, 0.7322, 0.25], ["Si", "8f", 0.2029, 0.4106, 0.2951], ["O", "8f", 0.1195, 0.0972, 0.6281], ["O", "8f", 0.1225, 0.272, 0.133], ["O", "8f", 0.1515, 0.4431, 0.5886]], "relaxed_in": "r²SCAN+U (U = 3 eV on Cu)", "starting_structure": "a calculated one from the Alexandria database"}, "ground_state": {"method": "r²SCAN+U", "program": "dft", "energy_above_hull_meV_per_atom": 47, "magnetic_order": "antiferromagnetic"}, "notes_on_the_results": {"notes": ["In the calculated order, spins are parallel out to 4.94 Å, and opposed in all of the Cu–Cu pairs at 5.50 Å and in all at 6.46 Å. The real crystal's pattern can be another.", "It isn't an altermagnet, since a translation takes one spin's atoms to the other's, which makes the two spins' bands the same at every k-point. None of the orders that were searched is one.", "The remaining notes are on the crystal's structure and ground state.", "The crystal's relaxation moved far from the starting structure.", "Another structure of this formula, one from the Materials Project in space group Pbca, lies 39 meV per atom below the crystal."]}}